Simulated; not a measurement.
{"formula": "BaPr2NiO5", "space_group": "Immm", "property": "infrared spectrum", "method": {"name": "r²SCAN+U (U = 2.4 eV on Ni), from the harmonic vibrations at Γ and the Born charges, with those charges from Berry phases, and with the electronic permittivity in HSE06", "program": "our DFT code", "known_error": "In our tests of r²SCAN on 200 measured infrared and Raman lines of 41 crystals, half of the frequencies were within 1.6% and nine in ten within 7%, soft ones worst, but no intensity was compared with a measurement; none of those tests used our PAW files with 4f in the core or was on a magnet."}, "notes": ["In our tests HSE06's electronic permittivity was 5% below the measured one in MnO, and 7 to 25% below PBEsol+U's in four oxides.", "By symmetry, the optical modes are 3Ag + B1g + 2B2g + 3B3g, seen in Raman spectra alone; 5B1u + 5B2u + 4B3u, seen in infrared spectra alone; and Au, seen in neither.", "Only a few kinds of bond are examined in naming a mode's motion, so it may also stretch others.", "The magnetic order has less symmetry than the atoms, and the modes are averaged over its domains, so any splitting that it causes is left out.", "The lines are at their harmonic, transverse frequencies. Stability away from Γ wasn't calculated. Intensities are areas, averaged over directions and for a mole of the formula as it's written. A relative one has the largest as 100, and is null where symmetry forbids the line. Brackets give the direction of the field that is absorbed. Only the main shares of the kinetic energy are given.", "The remaining notes are on the crystal's structure and ground state.", "Pr is calculated as trivalent, with its 4f electrons held in the core, so their moment and levels are left out. Its PAW file is pslibrary's, regenerated with an added f projector that was set by agreement with VASP.", "Pr's filled 4f level can really lie above the anions' bands, and narrow the gap greatly.", "In our tests on oxides of divalent Mn or Ni, the gap in r²SCAN with a U was mostly too narrow, by up to 1.8 eV.", "r²SCAN+U can choose the wrong magnetic order, or give one to a crystal that really has none."], "caution": "Some of these results are doubtful; see the notes after them.", "values": {"infrared_active_lines": 14, "strongest_line_cm-1": 301, "its_intensity_km_per_mol": 1471, "total_intensity_km_per_mol": 6860, "highest_polar_longitudinal_frequency_cm-1": 712, "lines": [{"frequency_cm-1": 16, "symmetry": "B3u (∥ a)", "relative_intensity": 6, "raman_active": false, "kinetic_energy": "Ba 75%, Pr 17%"}, {"frequency_cm-1": 72, "symmetry": "B2u (∥ b)", "relative_intensity": 10, "raman_active": false, "kinetic_energy": "Ba 55%, Pr 24%"}, {"frequency_cm-1": 102, "symmetry": "B2u (∥ b)", "relative_intensity": 9, "raman_active": false, "kinetic_energy": "Ni 57%, O 22%, Ba 16%"}, {"frequency_cm-1": 103, "symmetry": "B1u (∥ c)", "relative_intensity": 4, "raman_active": false, "kinetic_energy": "Ba 71%"}, {"frequency_cm-1": 127, "symmetry": "B2g", "relative_intensity": null, "raman_active": true, "kinetic_energy": "Pr 98%"}, {"frequency_cm-1": 153, "symmetry": "B2u (∥ b)", "relative_intensity": 0, "raman_active": false, "kinetic_energy": "O 86%"}, {"frequency_cm-1": 175, "symmetry": "B3g", "relative_intensity": null, "raman_active": true, "kinetic_energy": "O 95%"}, {"frequency_cm-1": 180, "symmetry": "B3u (∥ a)", "relative_intensity": 36, "raman_active": false, "kinetic_energy": "Ni 46%, Pr 29%, O 25%"}, {"frequency_cm-1": 181, "symmetry": "Ag", "relative_intensity": null, "raman_active": true, "kinetic_energy": "Pr 99%"}, {"frequency_cm-1": 191, "symmetry": "B1u (∥ c)", "relative_intensity": 32, "raman_active": false, "kinetic_energy": "Ni 72%, O 16%", "motion": "stretches Ni–O"}, {"frequency_cm-1": 212, "symmetry": "B3g", "relative_intensity": null, "raman_active": true, "kinetic_energy": "Pr 94%"}, {"frequency_cm-1": 258, "symmetry": "Au", "relative_intensity": null, "raman_active": false, "kinetic_energy": "O 100%"}, {"frequency_cm-1": 268, "symmetry": "B2u (∥ b)", "relative_intensity": 83, "raman_active": false, "kinetic_energy": "O 68%, Ni 16%"}, {"frequency_cm-1": 287, "symmetry": "B2g", "relative_intensity": null, "raman_active": true, "kinetic_energy": "O 98%"}, {"frequency_cm-1": 301, "symmetry": "B1u (∥ c)", "relative_intensity": 100, "raman_active": false, "kinetic_energy": "O 66%, Pr 30%"}, {"frequency_cm-1": 309, "symmetry": "B3u (∥ a)", "relative_intensity": 82, "raman_active": false, "kinetic_energy": "O 73%, Ni 24%"}, {"frequency_cm-1": 320, "symmetry": "B1g", "relative_intensity": null, "raman_active": true, "kinetic_energy": "O 100%"}, {"frequency_cm-1": 350, "symmetry": "B2u (∥ b)", "relative_intensity": 47, "raman_active": false, "kinetic_energy": "O 96%", "motion": "stretches Ni–O"}, {"frequency_cm-1": 376, "symmetry": "B3g", "relative_intensity": null, "raman_active": true, "kinetic_energy": "O 99%", "motion": "stretches Ni–O"}, {"frequency_cm-1": 411, "symmetry": "B1u (∥ c)", "relative_intensity": 34, "raman_active": false, "kinetic_energy": "O 98%"}, {"frequency_cm-1": 413, "symmetry": "Ag", "relative_intensity": null, "raman_active": true, "kinetic_energy": "O 99%"}, {"frequency_cm-1": 477, "symmetry": "Ag", "relative_intensity": null, "raman_active": true, "kinetic_energy": "O 100%", "motion": "stretches Ni–O"}, {"frequency_cm-1": 549, "symmetry": "B1u (∥ c)", "relative_intensity": 0, "raman_active": false, "kinetic_energy": "O 100%"}, {"frequency_cm-1": 678, "symmetry": "B3u (∥ a)", "relative_intensity": 23, "raman_active": false, "kinetic_energy": "O 82%, Ni 18%", "motion": "stretches Ni–O"}]}, "structure": {"cell": {"a": 3.854, "b": 5.985, "c": 11.832}, "sites": [["Ba", "2a", 0, 0, 0], ["Pr", "4j", 0.5, 0, 0.2976], ["Ni", "2c", 0.5, 0.5, 0], ["O", "2d", 0.5, 0, 0.5], ["O", "8l", 0, 0.2418, 0.3571]], "relaxed_in": "r²SCAN+U (U = 2.4 eV on Ni)", "starting_structure": "a measured one from the Crystallography Open Database"}, "ground_state": {"method": "r²SCAN+U", "program": "our DFT code", "energy_above_hull_meV_per_atom": 0, "magnetic_order_without_4f_moments": "antiferromagnetic"}, "notes_on_the_results": {"notes": ["The second strongest line, at 268 cm⁻¹, is 83% as strong as the strongest, so a small error could make them change places.", "The Born charges, as means over directions and each element's atoms, are 2.85 for Ba, 3.85 for Pr, 1.94 for Ni and −2.50 for O. A line's dipole needn't follow from the mean Born charges, since their principal values run from −3.03 to −1.57 for O.", "The polar mode at 16 cm⁻¹ is so soft that a small error in the forces would move it far.", "The lowest vibration at Γ, at 16 cm⁻¹, is too near zero to tell whether the crystal would distort."]}, "run_times": {"this_property": ["Our DFT code, r²SCAN+U finite-difference Γ-point phonons with their ground state (18 atoms, 63 k-points, spin-polarised): 18 min on 16 vCPUs (AMD EPYC).", "Our DFT code, r²SCAN+U single point with Berry-phase polarisation, 16 runs (18 atoms, 100 k-points, spin-polarised): 15 to 33 s each on 16 vCPUs (AMD EPYC), summing to 7.5 min.", "Our DFT code, HSE06 single point (18 atoms, 3×3×3 k-mesh, spin-polarised): 3.4 min on 16 vCPUs (AMD EPYC).", "Our DFT code, HSE06 DFPT permittivity and Born charges with their ground state (18 atoms, 3×3×3 k-mesh, spin-polarised): 15 min on 32 vCPUs (AMD EPYC).", "Together these used 16 vCPU-hours."]}}